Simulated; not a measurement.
{"formula": "Ca3Y2TaN6", "space_group": "C2/m", "property": "magnetic ground state among collinear orders", "method": {"name": "r²SCAN", "program": "dft", "known_error": "On metals with no moment on V to Ni or in an f shell in our tests, it told rightly whether a magnet has a net moment or is an antiferromagnet in 4 of 7, gave moments to 7 of 18 that have no magnetic order, and made weak magnets' moments several times too large. Its competing phases and elements may have used any of our builds. Put on one zero, their energies agreed within 0.13 meV per atom in nine of ten, but about one magnetic run in fifty ended in another state."}, "notes": ["The moments are spins alone, and a site's is that within a sphere whose radius is about 0.4 of its atom's shortest bond.", "A label such as N1 counts that element's sites, in the structure's order.", "The values with spin–orbit coupling rest on a further run, with no atom moved and the spins started along c. All the others leave it out."], "caution": "Some of these results are doubtful; see the notes after them.", "values": {"magnetic_order": "ferromagnetic", "kind_of_order_is_decided_in_this_method": false, "net_moment_μB_per_formula_unit": 0.36, "magnetisation_T": 0.025, "site_moments_μB": {"N1": 0.05, "N2": 0.06}, "spin_polarisation_at_fermi_level_percent": -33, "with_spin_orbit": {"net_spin_moment_μB_per_formula_unit": 0.39}, "without_it_on_the_same_k_points": {"net_spin_moment_μB_per_formula_unit": 0.4}, "list_of_orders": [{"order": "parallel spins", "energy_meV_per_magnetic_atom": -0.4}, {"order": "no moments", "energy_meV_per_magnetic_atom": 0}]}, "structure": {"cell": {"a": 5.86, "b": 10.153, "c": 5.937, "beta": 109.26}, "sites": [["Ca", "2a", 0, 0, 0], ["Ca", "4g", 0, 0.3359, 0], ["Y", "4h", 0, 0.1667, 0.5], ["Ta", "2d", 0, 0.5, 0.5], ["N", "4i", 0.2688, 0, 0.7168], ["N", "8j", 0.2253, 0.348, 0.7203]], "relaxed_in": "r²SCAN", "starting_structure": "a calculated one from the Alexandria database"}, "ground_state": {"method": "r²SCAN", "program": "dft", "energy_above_hull_meV_per_atom": 76}, "notes_on_the_results": {"notes": ["By their coarse meshes of k-points, the list's energies can be several meV off.", "The polarisation is averaged over about 0.1 eV, and is negative since it favours the minority spin.", "The magnetic order is undecided, since no order with opposed spins was tried. The values are for parallel spins. DFT often gives a metal weak moments that the real one lacks, so this one's may not be real.", "This is the lowest state found from two collinear starts. The list's distances and energies, per N, are from rougher runs with fewer k-points, on the structure relaxed from parallel spins. With the full k-points, and relaxed only where that promised a gain, the best other state lies 0.1 meV per N higher.", "The ground state's Fermi level lies about 0.5 eV below a gap of about 1.3 eV, with 1 hole between them for every 12 atoms."]}}